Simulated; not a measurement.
{"formula": "Ca2Zr7O16", "space_group": "R-3", "property": "relaxed structure and formation energy", "method": {"name": "r²SCAN", "program": "dft", "known_error": "On oxides and halides in our tests, it missed measured formation enthalpies by 0.07 eV per atom and volumes by 1% on average. Its competing phases and elements may have used one too. Put on one zero, their energies agreed within 0.13 meV per atom in nine of ten, but about one magnetic run in fifty ended in another state."}, "notes": ["A learned potential took the relaxation's first steps, and DFT finished it. No distortion of lower symmetry was looked for, except any that an order of spins or orbitals brings, so the crystal may be unstable against one.", "The hull is built from a list of measured and predicted phases of these elements, in the same method. Most of those were relaxed by a learned potential and then loosely by DFT, which in a few left the potential's cell as it was.", "In our tests the cohesive energies of 22 transition metals missed by 0.4 eV per atom on average, and a compound carries its elements' errors in proportion.", "A label such as Zr1 counts that element's sites, in the structure's order.", "The formation energy is relative to fcc Ca, ω-Zr (lower in r²SCAN than its usual form) and O₂ molecules.", "Our list of phases has no other structure of this formula, so none was compared.", "The gap in r²SCAN is typically 20 to 30% too narrow, by our tests."], "structure": {"cell": {"a": 6.368, "c": 26.512}, "sites": [["Ca", "6c", 0, 0, 0.3331], ["Zr", "3a", 0, 0, 0], ["Zr", "18f", 0.001, 0.3734, 0.8862], ["O", "6c", 0, 0, 0.2386], ["O", "6c", 0, 0, 0.425], ["O", "18f", 0.0086, 0.2903, 0.9599], ["O", "18f", 0.0142, 0.2906, 0.1361]], "relaxed_in": "r²SCAN", "before_relaxation": {"source": "a guess, made by putting other elements into another crystal's structure, and relaxing or resizing it with learned potentials", "space_group": "R-3", "cell": {"a": 6.367, "c": 26.514}, "sites": [["Ca", "6c", 0, 0, 0.3333], ["Zr", "3a", 0, 0, 0], ["Zr", "18f", 0.001, 0.3733, 0.8863], ["O", "6c", 0, 0, 0.2388], ["O", "6c", 0, 0, 0.4252], ["O", "18f", 0.0073, 0.2901, 0.96], ["O", "18f", 0.014, 0.2917, 0.1361]]}}, "values": {"formation_energy_eV_per_atom": -3.687, "energy_above_hull_meV_per_atom": 0, "cohesive_energy_eV_per_atom": 7.26, "band_gap_eV": 4.43, "gap_is_direct": false, "least_direct_gap_eV": 4.56, "density_g_per_cm3": 5.22, "volume_Å3_per_atom": 12.41, "magnetic_order": "none", "dimensions_of_bonding": 3, "is_polar": false, "nearest_neighbours_Å": {"Zr–O": 2.03, "Ca–O": 2.43}, "neighbours": {"Ca": "8 O at 2.43 to 2.56 Å", "Zr1": "6 O at 2.11 Å [ZrO₆ octahedron, angles 83 to 97°]", "Zr2": "7 O at 2.03 to 2.30 Å", "O1": "3 Zr at 2.07 Å and 1 Ca at 2.51 Å", "O2": "3 Zr at 2.10 Å and 1 Ca at 2.43 Å", "O3": "2 Zr at 2.03 and 2.11 Å (136° apart) and 2 Ca at 2.49 and 2.56 Å", "O4": "4 Zr at 2.16 to 2.30 Å"}, "shortest_distances_of_other_pairs_Å": {"Zr–Zr": 3.45, "Ca–Zr": 3.62, "Ca–Ca": 3.68}, "lowest_mixture_of_other_formulas": [{"formula": "ZrO2", "space_group": "P2_1/c", "share_of_atoms": 0.6, "formation_energy_eV_per_atom": -3.742, "structure_is_from": "the Materials Project"}, {"formula": "CaZrO3", "space_group": "Pnma", "share_of_atoms": 0.4, "formation_energy_eV_per_atom": -3.595, "structure_is_from": "the Materials Project"}], "energy_above_that_mixture_meV_per_atom": -4}, "notes_on_the_results": {"notes": ["Through its 8 O, Ca shares edges with 3 Ca and 9 Zr. Through its 6 O, Zr1 shares edges with 6 Ca, and corners with 6 Zr (Zr–O–Zr 136°). Through its 7 O, Zr2 shares edges with 2 Ca and 7 Zr, and corners with 3 Zr.", "The relaxed crystal is itself among the listed phases, one built by analogy with a form of Ca₂Hf₇O₁₆.", "No moments survive from a start with parallel spins.", "The band gap is indirect, from the zone-boundary point k = (0, 0, 1.5) to the zone-boundary point k = (0, 0.5, 1). The least direct gap lies at the zone-boundary point k = (0, 0, 1.5). Here k is in the reciprocal axes of the conventional cell."]}, "run_times": {"relaxation_and_ground_state": ["The learned potential PET-MAD, first guess at the structure, which DFT may not use (25 atoms): 11 s on 4 vCPUs (Intel Xeon).", "r²SCAN single point (25 atoms, 32 k-points, spin-polarised): 13 s on 4 vCPUs (AMD EPYC).", "r²SCAN single point (25 atoms, 196 k-points): 11 s on 16 vCPUs (AMD EPYC).", "r²SCAN relaxation (25 atoms, 32 k-points, 6 steps): 8 s on 16 vCPUs (AMD EPYC).", "r²SCAN single point with band energies, 2 runs (25 atoms, 32 k-points): 6 s (bands at 26 k-points) and 9 s (bands at 51 k-points) on 16 vCPUs (AMD EPYC).", "Together these used 11 vCPU-minutes."]}}